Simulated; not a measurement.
{"formula": "TeSO5", "space_group": "P-1", "property": "Seebeck coefficient against doping and temperature", "of": {"carriers": "electrons"}, "method": {"name": "Boltzmann equation at a constant relaxation time, on HSE06's bands with spin–orbit coupling, as our own script fitted them to its levels and r²SCAN's", "program": "The DFT code and BoltzTraP2 26.3.1", "known_error": "In our only tests with gaps over 1 eV in r²SCAN, on three oxides and TiCoSb, whose gaps reach 2.2 eV, it fell short of all 14 measured coefficients, typically by a third."}, "notes": ["BoltzTraP2 interpolated the bands from 57 k-points that symmetry leaves distinct, and misses further points near the edges by about 3 meV.", "Each mass is that of one parabolic band with as many electrons and the same conductivity or Seebeck coefficient.", "While one sign of carrier conducts, the coefficient depends on how the relaxation time changes with energy, and not on its length. The second set of values has scattering in proportion to the density of states, which in doped crystals missed measurements by more, nearly always falling short, and sometimes had the wrong sign.", "The highest power factor is sought among the dopings of 10¹⁷ to 10²¹ per cm³ that give the coefficient the carriers' own sign, and leave the Fermi level within 0.5 eV of the gap.", "Doping only moves the Fermi level in the static crystal's bands, which is crude at 10²¹ per cm³. Phonon drag and polarons are left out, and whether the crystal can be so doped or so heated isn't calculated.", "The remaining notes are on the crystal's structure and ground state.", "The gap in r²SCAN+rVV10 is typically 20 to 30% too narrow, by our tests.", "With spin–orbit coupling a gap in r²SCAN+rVV10 is usually too narrow, so it needn't be nearer the real one than the gap without."], "caution": "Some of these results are doubtful; see the notes after them.", "values": {"net_doping_per_cm3": [1e+18, 1e+19, 1e+20, 1e+21], "seebeck_coefficient_microvolt_per_K": {"300 K": [-683, -485, -285, -82], "600 K": [-720, -522, -322, -116], "900 K": [-738, -540, -341, -135]}, "seebeck_coefficient_with_scattering_by_density_of_states_microvolt_per_K": {"300 K": [-675, -477, -278, -77], "600 K": [-718, -520, -321, -117], "900 K": [-741, -543, -344, -140]}, "seebeck_coefficient_by_axis_microvolt_per_K": {"best conducting": {"300 K": [-688, -490, -291, -90], "600 K": [-727, -528, -329, -124], "900 K": [-745, -546, -347, -142]}, "second": {"300 K": [-671, -473, -273, -61], "600 K": [-702, -504, -304, -92], "900 K": [-720, -522, -322, -114]}, "third": {"300 K": [-702, -504, -306, -107], "600 K": [-735, -536, -337, -129], "900 K": [-748, -549, -350, -142]}}, "conductivity_over_relaxation_time_1e18_per_ohm_m_s": {"300 K": [0.0042, 0.042, 0.41, 3.1], "600 K": [0.0026, 0.026, 0.26, 2.1], "900 K": [0.0019, 0.019, 0.19, 1.5]}, "conductivity_over_relaxation_time_by_axis_1e18_per_ohm_m_s": {"best conducting": {"300 K": [0.0083, 0.083, 0.81, 6.4], "600 K": [0.0055, 0.055, 0.54, 4.5], "900 K": [0.0041, 0.041, 0.41, 3.5]}, "second": {"300 K": [0.004, 0.04, 0.39, 2.7], "600 K": [0.0023, 0.022, 0.22, 1.6], "900 K": [0.0015, 0.015, 0.15, 1.1]}, "third": {"300 K": [0.00013, 0.0013, 0.013, 0.11], "600 K": [9.6e-05, 0.00096, 0.0094, 0.082], "900 K": [7.3e-05, 0.00073, 0.0072, 0.062]}}, "fermi_level_above_the_conduction_band_bottom_eV": {"300 K": [-0.16, -0.1, -0.04, 0.04], "600 K": [-0.37, -0.25, -0.13, 0.01], "900 K": [-0.58, -0.4, -0.22, -0.02]}, "conductivity_mass_in_electron_masses": {"300 K": [6.8, 6.8, 7.0, 9.2], "600 K": [11, 11, 11, 14], "900 K": [15, 15, 15, 18]}, "seebeck_mass_in_electron_masses": {"300 K": [4.3, 4.3, 4.2, 2.9], "600 K": [2.9, 2.9, 2.8, 2.2], "900 K": [2.2, 2.2, 2.2, 1.8]}, "highest_power_factor_over_relaxation_time_1e10_W_per_m_K2_s": {"300 K": 4.1, "600 K": 3.8, "900 K": 3.4}, "doping_at_that_power_factor_per_cm3": {"300 K": 3e+20, "600 K": 4e+20, "900 K": 5e+20}, "seebeck_coefficient_at_that_power_factor_microvolt_per_K": {"300 K": -191, "600 K": -201, "900 K": -202}, "gap_of_these_bands_eV": 4.71}, "structure": {"cell": {"a": 8.175, "b": 8.328, "c": 11.792, "alpha": 82.3, "beta": 71.02, "gamma": 81.26}, "sites": [["Te", "2i", 0.0516, 0.2233, 0.2242], ["Te", "2i", 0.0714, 0.8195, 0.1577], ["Te", "2i", 0.4039, 0.2533, 0.3458], ["Te", "2i", 0.4321, 0.6904, 0.2626], ["S", "2i", 0.1869, 0.3448, 0.601], ["S", "2i", 0.2234, 0.8304, 0.5237], ["S", "2i", 0.2468, 0.388, 0.9565], ["S", "2i", 0.3087, 0.8962, 0.8799], ["O", "2i", 0.0293, 0.8614, 0.5887], ["O", "2i", 0.0819, 0.4856, 0.6545], ["O", "2i", 0.1108, 0.1892, 0.6717], ["O", "2i", 0.1246, 0.9221, 0.8781], ["O", "2i", 0.1403, -0.0041, 0.2154], ["O", "2i", 0.1725, 0.3394, 0.4757], ["O", "2i", 0.1711, 0.5264, 0.0252], ["O", "2i", 0.1991, 0.2313, 0.0376], ["O", "2i", 0.2009, 0.3832, 0.8478], ["O", "2i", 0.2284, 0.6719, 0.2203], ["O", "2i", 0.2583, 0.2749, 0.2438], ["O", "2i", 0.2417, 0.7012, 0.4413], ["O", "2i", 0.2905, 0.9751, 0.4521], ["O", "2i", 0.304, 0.878, 0.0087], ["O", "2i", 0.3024, 0.769, 0.6184], ["O", "2i", 0.3727, 0.3243, 0.5869], ["O", "2i", 0.3914, 0.7377, 0.8286], ["O", "2i", 0.4085, 0.0259, 0.8118], ["O", "2i", 0.446, 0.3749, 0.917], ["O", "2i", 0.4547, 0.4713, 0.3196]], "relaxed_in": "r²SCAN+rVV10", "starting_structure": "a calculated one from the Materials Project"}, "ground_state": {"method": "r²SCAN+rVV10", "program": "dft", "energy_above_hull_meV_per_atom": 0, "magnetic_order": "none"}, "notes_on_the_results": {"notes": ["The electrons are so heavy that they may hop rather than move in bands, which the calculation assumes.", "The bands are r²SCAN's, corrected by a fit to HSE06's own levels at 48 k-points. Near the edges the fit misses a point that is left out of it by about 8 meV, on average.", "The bands have a gap of 4.71 eV, against a gap of 3.79 eV in r²SCAN with spin–orbit coupling.", "Within 0.3 eV of their bottom, the conduction bands have minima at a point near k = (0.15, 0.17, 0) (2 valleys), at the zone-boundary point k = (0, 0, 0.5) (one valley, 0.06 eV higher) and at the zone-boundary point k = (0.5, 0.5, 0.5) (one valley, 0.14 eV higher). Here k is in the reciprocal axes of the conventional cell. Near the valence band's top the fit misses one of HSE06's own levels by 32 meV. Valleys with a barrier of under 15 meV between them count as one.", "The values without an axis are for grains of all orientations side by side. In so low a symmetry the axes are the conductivity's principal ones, which are found anew at each doping and temperature. It can conduct under 5% as well along the third as it does at best, so the coefficient there is of little use.", "The remaining notes are on the crystal's structure and ground state.", "The ground state's band edges weren't searched for again with spin–orbit coupling, so its gap with that may be too wide."]}, "run_times": {"this_property": ["r²SCAN single point, 2 runs (56 atoms): 15 s (18 k-points) and 34 s (72 k-points) on 16 vCPUs (AMD EPYC).", "r²SCAN single point with band energies, 3 runs (56 atoms, 18 k-points): from 33 s (bands at 45 k-points) to 66 s (bands at 96 k-points) on 16 vCPUs (AMD EPYC), summing to 2.3 min.", "r²SCAN+SOC single point with band energies, 4 runs (56 atoms, 18 k-points): from 54 s (bands at 6 k-points) to 2.1 min (bands at 28 k-points) on 16 vCPUs (AMD EPYC), summing to 6.9 min.", "Gaussian-process model of a hybrid's correction to the bands, 4 runs: 1 to 2 s each on 4 vCPUs, summing to 6 s.", "HSE06+SOC single point with band energies, 7 runs (56 atoms, 8 k-points, bands at 6 k-points, light settings): 4.0 to 9.5 min each on 32 vCPUs, summing to 47 min.", "BoltzTraP2, band interpolation and Boltzmann transport (56 atoms, 32 bands, 57 irreducible k-points): 4 s on 4 vCPUs (AMD EPYC).", "BoltzTraP2, band interpolation and search for valleys (56 atoms, 32 bands, 57 irreducible k-points): 2 s on 4 vCPUs (AMD EPYC).", "Together these used 28 vCPU-hours."]}}